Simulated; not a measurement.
{"formula": "BiIn2S4", "space_group": "P4/nnc", "property": "effective masses", "method": {"name": "r²SCAN+rVV10 without spin–orbit coupling or phonons, as the bare bands' conductivity masses, averaged over each edge's carriers at 300 K", "program": "The DFT code and BoltzTraP2 26.3.1", "known_error": "Without spin–orbit coupling, masses in compounds of Tl, Pb, Bi, Po or At can be far off, and in our tests on two lead chalcogenides were about four times the measured ones or more."}, "notes": ["A carrier's mass is the harmonic mean over directions.", "The distance to the next band is the least at one k-point, among the states within 0.1 eV of the edge.", "Spin–orbit coupling on its heavy atoms can change the masses markedly.", "Spin–orbit coupling splits a degenerate valence top, and can make the holes' density-of-states mass lighter.", "Coordinates of k are in the reciprocal axes of the conventional cell.", "The remaining notes are on the crystal's structure and ground state.", "Without spin–orbit coupling, the gap in r²SCAN+rVV10 of a compound of Pb, Bi or Po can be far wider than the real one, as it is in PbTe and Bi₂Te₃.", "With spin–orbit coupling a gap in r²SCAN+rVV10 is usually too narrow, so it needn't be nearer the real one than the gap without."], "structure": {"origin_choice": 2, "cell": {"a": 7.565, "c": 13.199}, "sites": [["Bi", "4e", 0.25, 0.25, 0.1284], ["In", "4c", 0.25, 0.75, 0.75], ["In", "4d", 0.25, 0.75, 0], ["S", "16k", 0.0797, 0.5724, 0.6256]], "relaxed_in": "r²SCAN+rVV10", "starting_structure": "a guess, made by putting other elements into another crystal's structure, and relaxing or resizing it with learned potentials"}, "values": {"electron_mass_mₑ": 0.54, "electron_masses_by_direction_mₑ": {"in the ab plane": 0.67, "along c": 0.39}, "electron_density_of_states_mass_mₑ": 1.3, "effective_density_of_conduction_states_at_300_K_per_cm3": 3.7e+19, "conduction_bottom_at": "near k = (0.18, 0.18, 0)", "distance_to_the_next_conduction_band_eV": 0.04, "hole_mass_mₑ": 2.2, "hole_masses_by_direction_mₑ": {"in the ab plane": 1.5, "along c": 13}, "hole_density_of_states_mass_mₑ": 3.6, "effective_density_of_valence_states_at_300_K_per_cm3": 1.7e+20, "valence_top_at": "A", "distance_to_the_next_valence_band_eV": 0.0}, "ground_state": {"method": "r²SCAN+rVV10", "program": "dft", "energy_above_hull_meV_per_atom": 41, "magnetic_order": "none"}, "notes_on_the_results": {"notes": ["Two bands meet at the valence top."]}, "run_times": {"this_property": ["r²SCAN+rVV10 single point with band energies, 6 runs (28 atoms, 18 k-points): from 8 s (bands at 15 k-points) to 74 s (bands at 320 k-points) on 16 vCPUs (AMD EPYC), summing to 4.6 min.", "BoltzTraP2, band interpolation and Boltzmann transport (28 atoms, 10 bands, 559 irreducible k-points): 9 s on 4 vCPUs (AMD EPYC).", "Together these used 74 vCPU-minutes."]}}